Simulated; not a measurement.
{"formula": "Ag2CrF6", "space_group": "P-1", "property": "relaxed structure and formation energy", "method": {"name": "r²SCAN+U (U = 1 eV on Cr)", "program": "dft", "known_error": "On oxides and halides with a U in our tests, it missed measured formation enthalpies by 0.03 eV per atom and volumes by 1% on average. Its competing phases and elements may have used any of our builds. Put on one zero, their energies agreed within 0.13 meV per atom in nine of ten, but about one magnetic run in fifty ended in another state."}, "notes": ["A learned potential took the relaxation's first steps, and DFT finished it. No distortion of lower symmetry was looked for, except any that an order of spins or orbitals brings, so the crystal may be unstable against one.", "The hull is built from a list of measured and predicted phases of these elements, in the same method. Most of those were relaxed by a learned potential and then loosely by DFT, which in a few left the potential's cell as it was.", "The energies of the metals with a U, and of O₂, F₂ and Cl₂, each have a shift that is fitted to measured formation enthalpies.", "In our tests on fluorides of Cr and Co, the method favoured the metal's higher valence by about 0.2 eV per metal atom, which bears on the energy above the hull.", "A label such as F1 counts that element's sites, in the structure's order.", "The formation energy is relative to fcc Ag, Cr's fitted energy and F₂'s fitted energy.", "r²SCAN+U can choose the wrong magnetic order, or give one to a crystal that really has none.", "With a U, an order of the d orbitals can distort a crystal far more than it really does."], "caution": "Some of these results are doubtful; see the notes after them.", "values": {"formation_energy_eV_per_atom": -2.058, "energy_above_hull_meV_per_atom": 19, "band_gap_eV": 0.0, "states_at_fermi_level_per_eV_per_atom": 0.08, "unenhanced_sommerfeld_coefficient_mJ_per_K2_per_mol_of_atoms": 0.2, "density_g_per_cm3": 5.23, "volume_Å3_per_atom": 13.45, "magnetic_order": "ferromagnetic", "kind_of_order_is_decided_in_this_method": false, "net_moment_μB_per_formula_unit": 2.0, "dimensions_of_bonding": 3, "is_polar": false, "nearest_neighbours_Å": {"Cr–F": 1.84, "Ag–F": 2.35}, "neighbours": {"Ag": "6 F at 2.35 to 2.50 Å and 1 Ag at 2.87 Å", "Cr": "6 F (2 at 1.84 and 4 at 1.85 Å) [CrF₆ octahedron, angles 86 to 94°]", "F1": "1 Cr at 1.85 Å and 2 Ag at 2.38 and 2.50 Å", "F2": "1 Cr at 1.85 Å and 2 Ag at 2.35 and 2.39 Å", "F3": "1 Cr at 1.84 Å and 2 Ag at 2.42 Å"}, "shortest_distances_of_other_pairs_Å": {"Ag–Cr": 3.39}, "lowest_mixture_of_other_formulas": [{"formula": "Ag2CrF5", "space_group": "C2/c", "share_of_atoms": 0.444, "formation_energy_eV_per_atom": -2.145, "structure_is_from": "Alexandria"}, {"formula": "AgF2", "space_group": "Pbca", "share_of_atoms": 0.333, "formation_energy_eV_per_atom": -1.342, "structure_is_from": "the Materials Project"}, {"formula": "CrF3", "space_group": "R-3c", "share_of_atoms": 0.222, "formation_energy_eV_per_atom": -3.044, "structure_is_from": "the Materials Project"}], "energy_above_that_mixture_meV_per_atom": 19}, "structure": {"cell": {"a": 4.797, "b": 4.957, "c": 5.663, "alpha": 108.83, "beta": 105.2, "gamma": 94.33}, "sites": [["Ag", "2i", 0.3634, 0.3655, 0.6413], ["Cr", "1a", 0, 0, 0], ["F", "2i", 0.1062, 0.7606, 0.7243], ["F", "2i", 0.2471, 0.3113, 0.0097], ["F", "2i", 0.2963, 0.9447, 0.2527]], "relaxed_in": "r²SCAN+U (U = 1 eV on Cr)", "before_relaxation": {"source": "a calculated one, made by putting other elements into a structure from the Materials Project or the Crystallography Open Database and relaxing it with the learned potential PET-OMat", "space_group": "P-31m", "cell": {"a": 5.531, "c": 4.812}, "sites": [["Ag", "2c", "1/3", "2/3", 0], ["Cr", "1b", 0, 0, 0.5], ["F", "6k", 0.2895, 0, 0.2715]]}}, "notes_on_the_results": {"notes": ["The states at the Fermi level are averaged over about 0.1 eV. Its bands overlap so little that this average may be what gives it most of them, so they and the Sommerfeld coefficient are only rough.", "The crystal's relaxation began in space group P-31m with 9 atoms in the primitive cell, and didn't keep that symmetry.", "Through its 6 F, Ag shares edges with 3 Ag and 1 Cr, and corners with 4 Cr. Through its 6 F, Cr shares edges with 2 Ag, and corners with 8 Ag.", "Another structure of this formula, one from OQMD in space group P4_2/mnm, lies 3 meV per atom below the crystal, which counts as a tie, and its volume is about 4% larger.", "The magnetic order is undecided, since the lowest states are too close to rank with confidence.", "Occupations of the d shells' natural orbitals, out of 1 for each spin, with U = 1 eV on Cr: Cr, majority 0.97, 0.96, 0.46, 0.32, 0.31 and minority 0.26 × 2, 0.16, 0.13 × 2.", "The electrons with a U may settle in several states, and this is the lowest that a search found in this cell. The orbitals with a U have less symmetry than the starting structure, and the atoms were free to follow.", "Any gap is under 0.05 eV, as the valence and conduction bands touch or nearly do.", "The crystal comes out as a metal with its U, which suits insulators: a U favours moments, and an order of charges or orbitals that would open a gap can be missed."]}, "run_times": {"relaxation_and_ground_state": ["r²SCAN+U single point, 34 runs: from 6 s (9 atoms, 96 k-points, spin-polarised) to 22 s (9 atoms, 150 k-points, spin-polarised, light settings) on 4 vCPUs, summing to 7.1 min.", "r²SCAN+U single point, 32 runs (spin-polarised): from 7 s (9 atoms, 288 k-points, light settings) to 83 s (18 atoms, 440 k-points) on 16 vCPUs (AMD EPYC), summing to 9.2 min.", "r²SCAN+U search for the lowest filling of the orbitals, 3 runs (spin-polarised, light settings): from 14 s to 26 s (both of those: 9 atoms, 3×3×3 k-mesh) on 4 vCPUs, summing to 54 s.", "r²SCAN+U relaxation, 11 runs (spin-polarised): from 7 s (18 atoms, 75 k-points, 2 steps) to 7.2 min (18 atoms, 384 k-points, 40 steps) on 16 vCPUs (AMD EPYC), summing to 11 min.", "r²SCAN+U single point, 3 runs (9 atoms, light settings): from 12 s (252 k-points) to 28 s (240 k-points, spin-polarised) on 4 vCPUs, summing to 66 s.", "r²SCAN+U single point, 17 runs (spin-polarised): from 11 s (18 atoms, 126 k-points, light settings) to 1.8 min (18 atoms, 192 k-points) on 16 vCPUs (AMD EPYC), summing to 8.9 min.", "r²SCAN+U relaxation (18 atoms, 196 k-points, spin-polarised, 10 steps): 99 s on 16 vCPUs (AMD EPYC).", "r²SCAN+U single point with band energies, 5 runs (9 atoms, 720 k-points, spin-polarised): from 22 s to 34 s (both of those: bands at 473 k-points) on 16 vCPUs (AMD EPYC), summing to 2.3 min.", "Together these used 9.4 vCPU-hours."]}}